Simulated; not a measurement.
{"formula": "MgSO4", "space_group": "Cmcm", "property": "point defect", "of": {"defect": "Cl on O's site", "site": ["O", "8g", 0.2346, 0.4622, 0.25]}, "method": {"name": "r²SCAN supercell at one k-point, searched from several starting structures in PBEsol, corrected for its size, and set against HSE06's band edges", "program": "VASP 6.6.1, with our DFT code for the band edges and the permittivity, and pydefect 0.10.1 for the correction", "known_error": "Twenty donors' levels were 0.15 eV from measured ones on average, but the seven deeper than 0.1 eV were 0.4 off and the worst 1.4, and localised holes were up to 0.8 eV too deep; formation energies were 0.5 eV off for Schottky and Frenkel pairs, nearly all in halides, and a like calculation of neutral oxygen vacancies was 0.8 eV off."}, "notes": ["The remaining notes are on the crystal's structure and ground state.", "The gap in r²SCAN is typically 20 to 30% too narrow, by our tests."], "caution": "Some of these results are doubtful; see the notes after them.", "structure": {"cell": {"a": 5.184, "b": 7.899, "c": 6.464}, "sites": [["Mg", "4a", 0, 0, 0], ["S", "4c", 0, 0.351, 0.25], ["O", "8f", 0, 0.2493, 0.0621], ["O", "8g", 0.2346, 0.4622, 0.25]], "relaxed_in": "r²SCAN", "starting_structure": "a measured one from the Crystallography Open Database"}, "values": {"host_band_gap_eV": 7.79, "stable_charges": [1, 0, -1], "transition_levels": [{"charges": "+1/0", "above_valence_band_eV": null, "below_conduction_band_eV": null}, {"charges": "0/-1", "above_valence_band_eV": 4.58, "below_conduction_band_eV": 3.21, "kind": "hole localised at the defect"}], "formation_energy_with_fermi_level_at_valence_band_top_eV": {"+1": -0.31, "0": 2.78, "-1": 7.36}, "formation_energy_with_fermi_level_in_mid_gap_eV": 2.78, "growth_for_these_energies": {"favours_the_defect": "most", "chemical_potentials_from_elements_at_0_K_eV": {"Cl": -1.2, "O": -2.16}, "in_equilibrium_with": ["Cl₂ gas at 1000 K and 1 bar", "elemental S", "solid MgCl₂ from the Materials Project"]}, "unpaired_electrons": {"+1": 0, "0": 1, "-1": 0}}, "ground_state": {"method": "r²SCAN", "program": "our DFT code", "energy_above_hull_meV_per_atom": 0, "magnetic_order": "none"}, "notes_on_the_results": {"notes": ["Charges from +1 to −1 were calculated, in a supercell of 96 atoms whose images lie 10.4 Å apart. There, at one mean-value k-point, away from Γ, VASP relaxed ten defect structures with PBEsol, and then, with r²SCAN, the best at each charge that the defect held. A relaxation stops, often at its first step in the second functional, once it is predicted to gain under 4 meV more in the first or 8 meV in the second, and that gain is counted. One that runs out of steps may have up to 50 meV left. The size correction (after Kumagai and Oba) uses a static permittivity of 5.0 to 8.6 by axis. Of two sites it is on the one that is lowest at a charge of +1, by 0.05 eV in PBEsol. Its other charges were started only there, and on another site its levels may differ.", "Aligned by the mean electrostatic potential, HSE06's valence-band top lies 0.87 eV below r²SCAN's, and its conduction-band bottom 0.38 eV above r²SCAN's, whose gap is 6.53 eV with the supercell's settings. Unless it is said below, a deep level stays put while those edges move, so its depth changes by that edge's shift.", "The level (+1/0) isn't settled, since if the localised hole comes out too deep, it comes out too near the valence band. The crossing (+1/−1) doesn't depend on that, and lies 3.84 eV above the valence-band top. At the level (0/−1) the hole is localised on and around one S (one with 3 O neighbours). Its energy is taken from the orbital that it empties, in the distorted cell with that orbital filled, since r²SCAN would spread it out, and moves with the valence-band top from r²SCAN to HSE06. In our tests holes that spread this far over their neighbours came out 0.2 to 0.3 eV too deep in a cell of the usual size.", "At a charge of +1, it has 1 S at 2.02 Å and 2 Mg at 2.54 Å, where O had 1 S at 1.50 Å and 2 Mg at 2.14 Å, and lies 0.6 Å off the site. At a charge of −1, it has 2 Mg at 2.28 Å and 1 O at 2.66 Å, where O had 1 S at 1.50 Å, 2 Mg at 2.14 Å and 1 O at 2.43 Å (of which 1 S is now 3.04 Å away), and lies 0.5 Å off the site, and one S atom has moved 1.4 Å away from the defect's site. At a charge of 0 the defect has the localised hole. 38% of its orbital is on one S, with 55% in all on three O nearby. The S's 3 bonds to O, of 1.52 to 1.57 Å, shorten by 0.06 Å. The S moves 0.22 Å relative to those neighbours.", "The following capture's numbers are only for information, and aren't settled, since the carrier is loosely trapped, and in GaN such a one's emission came out 0.8 eV too low. At a charge of 0 the defect can capture an electron from the conduction-band bottom, which frees 3.20 eV. The atoms then move, by 2.2 amu^½ Å in mass-weighted distance, and give 1.62 eV to phonons, so the emission peaks at 1.58 eV. Of that relaxation, 0.40 eV is the correction for the cell's size, mostly for the ions' polarisation beyond it. The motion and its forces are only those within the cell. By the forces that set off that motion, the phonons' mean energy is 99 meV, and so the Huang–Rhys factor is 16. That makes the band 0.94 eV wide at half its height in the cold, and 0.96 eV at 300 K. The two states' parabolas cross 0.39 eV up, which is the classical barrier to capture without light. Any error in HSE06's gap passes into these energies.", "By this method a hole also traps itself in the perfect crystal, by 0.91 eV, so no more than the rest of its depth binds it to the defect.", "These numbers aren't settled, and are only for information. Counted from the valence-band top, the runs put the level (+1/0) at 3.09 eV.", "Cl₂ and O₂ are taken as no richer than at 1000 K and 1 bar, and all else is at 0 K. With the Fermi level less than 0.31 eV above the valence-band top, or less than 0.42 eV below the conduction-band bottom, its energy is below zero, so it would form until it had pushed the Fermi level back.", "The charge 0 may not be stable, since its hole moves with a band edge that may lie far beyond HSE06's. Only the nearest neighbours are listed, so longer bonds may be left out. HSE06 often makes so wide a gap too narrow, by a few tenths of an eV or, in the widest, by over 2 eV, so levels may lie further from one edge or both than is given, and one just inside the true gap may be missed. The edges' error also passes into the formation energies of charged states, and of those with a shallow or localised carrier."]}, "run_times": {"this_property": ["Our DFT code, r²SCAN single point (12 atoms, 72 k-points): 6 s on 4 vCPUs (AMD EPYC).", "Our DFT code, HSE06 single point with band energies (12 atoms, 48 k-points, bands at 1 k-point): 16 s on 16 vCPUs (AMD EPYC).", "Our DFT code, r²SCAN single point with band energies (12 atoms, 180 k-points, bands at 4 k-points): 10 s on 4 vCPUs (AMD EPYC).", "Our DFT code, r²SCAN DFPT Γ-point phonons, permittivity and Born charges with their ground state (12 atoms, 72 k-points, further k-points of its own for the field's response): 17 s on 16 vCPUs (AMD EPYC).", "pydefect, finite-size charge corrections, 16 runs: 2 to 6 s each on 4 vCPUs, summing to 47 s.", "Its runs, timed or not, include those on the perfect crystal, and any on an element, but not those behind its hull of competing phases."]}}